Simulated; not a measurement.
{"formula": "Cs2TlCl3", "space_group": "R-3c", "property": "spin–orbit splittings at the band edges", "method": {"name": "r²SCAN with spin–orbit coupling", "program": "dft", "known_error": "In our tests on 11 semiconductors with no atom heavier than tellurium, r²SCAN's split-off energies were typically 5% under the measured ones (in Carrier and Wei, arXiv:cond-mat/0403409), while its gaps are usually too narrow, and its spin splittings have had only one test against measurement (Sakano et al., arXiv:1205.3005)."}, "notes": ["The bands, and so the gap, were made self-consistent with spin–orbit coupling, with no atom moved.", "The crystal has an inversion, which with time reversal keeps every level twofold, so no band's spins are split.", "The ground state's gap with the coupling is from another run, whose band edges were sought in another way.", "The remaining notes are on the crystal's structure and ground state.", "Without spin–orbit coupling, the gap in r²SCAN+rVV10 of a halide of Tl or Pb is typically about 10% too narrow.", "With spin–orbit coupling a gap in r²SCAN+rVV10 is usually too narrow, so it needn't be nearer the real one than the gap without."], "structure": {"cell": {"a": 7.936, "c": 24.843}, "sites": [["Cs", "12c", 0, 0, 0.1715], ["Tl", "6b", 0, 0, 0], ["Cl", "18e", 0.3614, 0, 0.25]], "relaxed_in": "r²SCAN+rVV10", "starting_structure": "a calculated one from the Alexandria database"}, "values": {"r²SCAN_gap_without_the_coupling_eV": 4.01, "r²SCAN_gap_with_the_coupling_eV": 3.4, "valence_top_at": "Γ", "conduction_bottom_at": "Γ", "valence_spin_splitting_meV": 0, "valence_spin_splitting_coefficient_α_eV_Å": 0, "conduction_spin_splitting_meV": 0, "conduction_spin_splitting_coefficient_α_eV_Å": 0}, "ground_state": {"method": "r²SCAN+rVV10", "program": "dft", "energy_above_hull_meV_per_atom": 70, "magnetic_order": "none"}, "notes_on_the_results": {"notes": ["Without the coupling, neither edge is a threefold level that lies clear of the other bands, so no split-off energy is given."]}, "run_times": {"this_property": ["r²SCAN single point, 2 runs (12 atoms): 6 s (25 k-points) and 14 s (108 k-points) on 4 vCPUs (Intel Xeon).", "r²SCAN single point with band energies, 2 runs (12 atoms, 25 k-points): 14 s (bands at 9 k-points) and 18 s (bands at 20 k-points) on 4 vCPUs (Intel Xeon).", "r²SCAN+SOC single point with band energies (12 atoms, 25 k-points, with a search for the band edges over many further k-points): 12 s on 16 vCPUs (Intel Xeon).", "Together these used 6.7 vCPU-minutes."]}}